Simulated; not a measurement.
{"formula": "Rb3PbCl5", "space_group": "Pnma", "property": "lattice thermal conductivity", "of": {"temperature_K": 300}, "method": {"name": "the phonons' Boltzmann equation with three-phonon, four-phonon and isotope scattering, and wave-like tunnelling between branches, on forces from r²SCAN+rVV10", "program": "The DFT code, phono3py 4.13 and FourPhonon 1.3, with our own scripts for the force constants", "known_error": "In our tests near 300 K, some in PBEsol, crystals that were too anharmonic for this method or had imaginary modes came out at 0.3 to 4 times the measured value."}, "notes": ["An element's sites are numbered in the order in which the structure lists them.", "Wavevectors q are in the reciprocal axes of the conventional cell.", "The vibrations are calculated without spin–orbit coupling, which can shift them with such heavy atoms.", "The remaining notes are on the crystal's structure and ground state.", "Without spin–orbit coupling, the gap in r²SCAN+rVV10 of a halide of Tl or Pb is typically about 10% too narrow.", "With spin–orbit coupling a gap in r²SCAN+rVV10 is usually too narrow, so it needn't be nearer the real one than the gap without."], "caution": "Some of these results are doubtful; see the notes after them.", "values": {"conductivity_W_per_m_K": null}, "structure": {"cell": {"a": 8.517, "b": 15.721, "c": 8.269}, "sites": [["Rb", "4c", 0.0817, 0.25, 0.1392], ["Rb", "8d", 0.2397, 0.0466, 0.4695], ["Pb", "4c", 0.425, 0.25, 0.8552], ["Cl", "4c", 0.2256, 0.25, 0.521], ["Cl", "8d", 0.0549, 0.1152, 0.8228], ["Cl", "8d", 0.1089, 0.6238, 0.6301]], "relaxed_in": "r²SCAN+rVV10", "starting_structure": "a measured one from the Crystallography Open Database"}, "ground_state": {"method": "r²SCAN+rVV10", "program": "dft", "energy_above_hull_meV_per_atom": 0, "magnetic_order": "none"}, "notes_on_the_results": {"notes": ["The conductivity isn't settled, since in displacements as large as thermal motion's at 300 K the cubic forces are 31.1% of the harmonic ones, and we trust force constants of the lattice at rest only up to 30%. The fitted force constants give no imaginary phonon.", "Its phonons' widths are on average 8.7% of their frequencies, where we trust this perturbation theory only up to 8%. The solution itself came to 0.40 W/(m K), as a mean over directions. That and the figures below may be far off, and count as no values. In our tests, crystals that were too anharmonic mostly came out at 0.4 to 0.9 times their measured conductivities, but CuI at 4 times. The force constants were fitted to the forces in 40 randomly displaced supercells, with Born charges found by perturbation theory with r²SCAN.", "By direction, the solution came to 0.38 W/(m K) along a, 0.40 along b and 0.43 along c.", "The heat capacity is 1.31 MJ/(m³ K). In displacements as large as classical thermal motion's, the cubic forces are 31% of the harmonic ones. The strongest bonds set that figure, which says little of a loosely held atom. Over all the modes, most of which carry little heat, the phonons' widths are on average 8.7% of their frequencies. Four-phonon collisions make 14% of the scattering of those that carry the heat.", "Half of the heat is carried by phonons below 23 cm⁻¹, and nine tenths below 69, in a spectrum that reaches 224. Half is carried by free paths of over 8.5 nm, in modes that hold 0.56% of the heat capacity. Half is carried by phonons that are faster than 1.4 km/s, and half by those that live longer than 5.5 ps. These medians follow whichever modes still carry the heat, so more scattering can raise them.", "By frequency, in steps of 20 cm⁻¹ from zero, the shares of the heat are 40, 39, 8, 5, 2 and 1%, with 4% above 120. By branch, counted from the lowest at each wavevector, the first 6 carry 22, 22, 14, 6, 11 and 2%, and the other 102 together 24%.", "These are the 8 modes with the largest shares of the heat on this mesh of 147 wavevectors, each with its number of equivalent wavevectors, its frequency, speed and lifetime, and their joint share: branch 3 at q = (0, 0, 1/7), ×2, 17 cm⁻¹, 2.8 km/s, 18 ps, 5.5%; branch 5 at q = (0, 1/3, 0), ×2, 24 cm⁻¹, 2.7 km/s, 9.7 ps, 4.0%; branch 3 at q = (1/7, 0, 0), ×2, 15 cm⁻¹, 2.6 km/s, 15 ps, 3.8%; branch 5 at q = (0, 1/3, 1/7), ×4, 28 cm⁻¹, 2.6 km/s, 5.4 ps, 2.9%; branch 2 at q = (1/7, 0, 0), ×2, 10 cm⁻¹, 1.8 km/s, 22 ps, 2.6%; branch 1 at q = (1/7, 0, 1/7), ×4, 11 cm⁻¹, 1.4 km/s, 19 ps, 2.6%; branch 4 at q = (1/7, 0, 1/7), ×4, 24 cm⁻¹, 2.4 km/s, 5.8 ps, 2.3%; branch 1 at q = (0, 0, 1/7), ×2, 10 cm⁻¹, 1.7 km/s, 21 ps, 2.3%. The modes nearest Γ also stand for the longer waves that the mesh misses, so their shares, and those of the lowest frequencies, depend on the mesh.", "It would be 9% higher without four-phonon scattering, the same with one isotope of each element, and the same by relaxation times. Tunnelling between modes gives 46% of it, or 0.19 W/(m K), which is left out of the shares of the heat above. Our own correction for the longest sound waves, which phono3py's mesh samples poorly, gives 9% of the conductivity. In grains of 100 nm, whose walls scatter every phonon, it is 0.37 W/(m K), or 92% as much. That includes 0.19 W/(m K) of tunnelling, which was calculated again with the walls' scattering added to the modes' widths. Of the heat in those grains, tunnelling aside, half is carried below 24 cm⁻¹ and nine tenths below 74, and the lowest three branches carry 54%. With tunnelling, the conductivity within such a grain is 0.35 W/(m K) along a, 0.38 along b and 0.39 along c. Tunnelling isn't calculated again for the mean values without four-phonon scattering and with one isotope of each element, but is held at 0.19 W/(m K).", "By the fitted force constants, the lowest optical mode at Γ is 19 cm⁻¹, moving the atoms mostly along a, with 40% of its kinetic energy on Rb (25% on Rb2 and 16% on Rb1), 31% on Cl (15% on Cl2 and 11% on Cl3) and 29% on Pb; and the lowest mode of the waves that double the cell, at q = (0, 1/2, 0), is 14 cm⁻¹, moving the atoms mostly along a, with 39% of its kinetic energy on Rb (26% on Rb2 and 14% on Rb1), 32% on Pb and 28% on Cl (13% on Cl2 and 10% on Cl3). Under 40 cm⁻¹ the fit can be off by tens of cm⁻¹, and can hide a weak instability. A mode can be low because its atoms are heavy, so these shares needn't show which atom is held most loosely.", "At 300 K its phonons are strongly damped. Heat then also shifts their frequencies, which is left out, and can change the value by a third or more.", "A separate calculation of its harmonic spectrum, by frozen waves, found no imaginary mode at its own wavevectors.", "The remaining notes are on the crystal's structure and ground state.", "The ground state's band edges weren't searched for again with spin–orbit coupling, so its gap with that may be too wide."]}, "run_times": {"this_property": ["Drawing of randomly displaced supercells: 3 s on 4 vCPUs (AMD EPYC).", "r²SCAN+rVV10 single point, 44 runs: from 7 s (108 atoms, 1 k-point) to 50 s (180 atoms, 2 k-points) on 16 vCPUs, summing to 16 min.", "r²SCAN DFPT permittivity and Born charges with their ground state (36 atoms, 8 k-points, further k-points of its own for the field's response): 46 s on 16 vCPUs (AMD EPYC).", "phono3py and FourPhonon, phonon Boltzmann transport with three-phonon scattering and randomly sampled four-phonon processes, after a fit of force constants to given forces (36 atoms, 147 three-phonon q-points): 9.8 min on 16 vCPUs (AMD EPYC).", "Together these used 7.1 vCPU-hours."]}}